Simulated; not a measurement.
{"material": "amorphous Sb₅₉Si₈Te₂₈Se₅", "nominal_atomic_percent": {"Sb": 59.0, "Se": 5.0, "Si": 8.0, "Te": 28.0}, "how_its_cells_were_made": "A learned potential (a NEP) cooled 6 melts of about 100 atoms (starting temperature 1200 K) at 0.7 to 2.1 K/ps, under 0.3 GPa, and another, PET-MAD, annealed them. VASP, in r²SCAN+rVV10 without spin, then relaxed each glass's atoms and volume at 0 K. The melts were cooled under a load, which was chosen to bring six trial glasses near their measured densities. So fast a quench leaves more disorder than a real glass has, and the composition may really crystallise or unmix.", "cell": "Number 5 of 6. One cell's values scatter about the glass's.", "atoms_in_the_cell": {"Sb": 58, "Se": 5, "Si": 8, "Te": 28}, "structure": {"method": "A learned potential's quench, last relaxed in r²SCAN+rVV10 by our DFT code.", "cubic_cell_side_angstrom": 14.903, "positions_angstrom": {"Sb": [[6.84, 8.32, 7.85], [3.04, 9.92, 10.41], [2.76, 0.97, 9.43], [9.6, 7.37, 11.96], [13.72, 13.04, 2.92], [12.8, 9.94, 5.11], [13.88, 5.35, 14.86], [5.28, 5.79, 11.59], [10.48, 11.97, 1.5], [9.51, 10.05, 10.86], [7.06, 10.23, 0.21], [5.71, 12.02, 13.1], [2.44, 6.38, 7.87], [12.23, 12.5, 8.22], [7.99, 8.8, 3.66], [7.75, 2.02, 13.89], [4.5, 2.7, 3.28], [9.28, 0.98, 1.59], [6.58, 1.06, 7.62], [1.24, 11.77, 0.9], [11.3, 7.54, 5.39], [12.77, 10.36, 2.2], [14.4, 9.2, 7.68], [0.27, 11.08, 11.45], [7.76, 12.04, 2.38], [12.83, 3.37, 5.55], [0.65, 3.25, 3.08], [10.55, 4.85, 2.75], [1.15, 3.5, 0.24], [11.75, 14.39, 0.31], [13.01, 1.93, 2.98], [4.7, 3.23, 9.72], [4.83, 14.49, 11.03], [9.74, 10.64, 13.96], [4.57, 7.55, 9.4], [10.59, 11.49, 6.01], [5.69, 8.24, 2.04], [3.1, 5.61, 0.62], [6.28, 10.39, 10.78], [7.09, 14.25, 0.67], [13.42, 6.58, 7.08], [10.37, 8.74, 8.35], [6.2, 3.91, 7.33], [3.89, 9.93, 3.55], [6.93, 1.58, 10.51], [2.65, 6.51, 12.76], [3.52, 0.15, 6.74], [7.11, 6.64, 5.5], [9.24, 7.11, 1.54], [11.86, 3.36, 0.71], [12.38, 10.18, 9.98], [11.05, 8.09, 14.43], [1.93, 8.66, 6.17], [2.93, 10.88, 7.68], [6.93, 7.82, 12.96], [0.88, 0.28, 5.41], [11.85, 6.57, 9.48], [7.12, 5.79, 0.1]], "Se": [[5.89, 11.01, 5.01], [14.71, 1.33, 12.37], [2.2, 3.86, 12.03], [10.96, 2.71, 9.95], [13.41, 4.99, 12.3]], "Si": [[10.43, 4.56, 8.66], [1.57, 9.34, 0.01], [7.92, 1.24, 3.88], [11.75, 14.17, 11.51], [0.04, 3.48, 11.56], [13.7, 0.24, 10.62], [12.94, 1.88, 9.12], [5.43, 10.44, 7.18]], "Te": [[1.53, 7.69, 1.93], [11.17, 13.63, 4.18], [7.25, 3.67, 3.65], [12.49, 12.39, 13.17], [12.87, 6.32, 3.29], [5.09, 3.06, 14.29], [8.18, 13.39, 13.04], [0.46, 13.57, 9.51], [10.06, 13.56, 9.73], [0.87, 7.57, 9.89], [9.06, 4.41, 13.45], [8.92, 0.43, 6.08], [10.86, 1.12, 12.98], [3.85, 12.22, 1.86], [4.53, 6.48, 4.42], [1.57, 12.93, 13.27], [3.81, 9.14, 13.83], [2.0, 0.74, 2.79], [14.59, 8.89, 13.34], [3.5, 2.93, 5.97], [10.16, 4.15, 6.18], [14.79, 3.57, 9.03], [5.63, 0.14, 3.61], [8.08, 4.99, 9.41], [6.65, 12.21, 8.57], [3.93, 0.58, 13.56], [0.4, 12.4, 5.19], [12.69, 0.81, 6.89]]}}, "density": {"method": "The volume that VASP's r²SCAN+rVV10 gave after the learned potential's quench.", "known_error": "It was about 4% under the measured density in 32 chalcogenide glasses and films.", "g_per_cm3": 5.65}, "thermal_conductivity": {"method": "Calculated by the harmonic theory of Allen and Feldman, in r²SCAN+rVV10 without spin, by our plane-wave PAW DFT code. That relaxed the cell's atoms again at its volume, to 0.003 eV/Å, and found its force constants by perturbation theory, at 300 eV and Γ. They were interpolated to 4×4×4 wavevectors. The long-ranged forces of the Born charges are left out in this cell, where the filled and empty levels at that k-point, which may be a defect's, lie within 0.5 eV, and the levels there are smeared by 0.05 eV. A mode's diffusivity sums its couplings to the others by the heat flux, and we gave that sum's delta function a Gaussian's standard deviation of 0.3 meV, which is four spacings of the lower half of the modes. The modes have Bose–Einstein statistics, and the structure is frozen at every temperature. Anharmonicity, the long free paths of sound waves, any electrons' heat and a film's interfaces are left out.", "known_error": "It usually reads low, and it failed its check on changes. For about 35 chalcogenide glasses and films at room temperature, it gave a median of about 0.75 of the measured value, and 0.6 to 1.15 for eight in ten. Most bulk selenides read about 0.7, as did Ge₂Sb₂Te₅, the best-measured film, while one laboratory's films and two Te-rich glasses mostly read high. It followed the changes among bulk Ge–Ga–Se glasses, but among like tellurides it did worse than assuming none. Other temperatures are unchecked, and many such glasses soften or crystallise below 600 K.", "at_300_k_w_per_m_k": 0.147, "along_x_y_and_z_at_300_k_w_per_m_k": [0.139, 0.139, 0.162], "by_temperature_w_per_m_k": {"100 K": 0.138, "150 K": 0.143, "200 K": 0.145, "250 K": 0.146, "300 K": 0.147, "400 K": 0.147, "500 K": 0.147, "600 K": 0.148}}, "notes_on_the_results": {"remarks": ["3 of the 6 melts showed Bragg peaks at first, and ended amorphous only when cooled again, faster."]}, "run_times": ["r²SCAN+rVV10 relaxation, perturbation theory and Allen–Feldman sums in our DFT code (99 atoms): 980 s on 16 vCPUs (AMD EPYC)."]}